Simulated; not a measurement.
{"formula": "NbCo2B2", "space_group": "I4/mmm", "property": "plasma frequency and Fermi velocity", "method": {"name": "r²SCAN", "program": "The DFT code and BoltzTraP2 26.3.1", "known_error": "In our tests on 28 metals, its plasma frequencies missed the measured ones by 13% in the median and were mostly too high, most of all in the magnets Fe and FeSn, at 1.7 and 2.6 times the measured."}, "notes": ["BoltzTraP2 interpolated the bands from 387 irreducible k-points. The sums over the Fermi surface are at 300 K, without spin–orbit coupling. The plasma frequency is Drude's, unscreened. All electrons are taken to have one mean free path λ, which isn't calculated. Correlations that make electrons heavier are left out.", "The remaining notes are on the crystal's structure and ground state.", "r²SCAN puts the magnetic metals Cr, Fe and Co too low in energy beside many of their compounds, so one that has been made can seem unstable, most of all where that element is among its competing phases."], "values": {"plasma_frequency_eV": 5.44, "rms_fermi_velocity_1e5_m_per_s": 4.46, "resistivity_times_mean_free_path_1e-16_ohm_m2": 8.03, "lowest_plasma_frequency_eV": 4.4, "highest_plasma_frequency_eV": 7.08, "resistivity_times_mean_free_path_along_best_axis_1e-16_ohm_m2": 5.29, "resistivity_times_mean_free_path_along_worst_axis_1e-16_ohm_m2": 10.8}, "structure": {"cell": {"a": 3.363, "c": 8.439}, "sites": [["Nb", "2a", 0, 0, 0], ["Co", "4d", 0, 0.5, 0.25], ["B", "4e", 0, 0, 0.3902]], "relaxed_in": "r²SCAN", "starting_structure": "a calculated one from the Open Quantum Materials Database"}, "ground_state": {"method": "r²SCAN", "program": "dft", "energy_above_hull_meV_per_atom": 16, "magnetic_order": "none"}, "notes_on_the_results": {"notes": ["The plasma frequency is 4.40 eV in the ab plane and 7.08 along c, with a root mean square of 5.44. On their own k-mesh, these sums have 0.54 states per eV and atom at the Fermi level.", "The resistivity times λ is 10.8 × 10⁻¹⁶ Ω m² in the ab plane and 5.29 along c, with a harmonic mean of 8.03."]}, "run_times": {"this_property": ["r²SCAN single point with band energies, 3 runs (5 atoms, 864 k-points): from 7 s (bands at 153 k-points) to 11 s (bands at 320 k-points) on 4 vCPUs (AMD EPYC), summing to 28 s.", "BoltzTraP2, band interpolation and Boltzmann transport, 2 runs (5 atoms, 5 bands): 12 s (153 irreducible k-points) and 13 s (387 irreducible k-points) on 4 vCPUs (AMD EPYC).", "Together these used 3.5 vCPU-minutes."]}}